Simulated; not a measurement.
{"formula": "AmReH9", "space_group": "P6_3/mmc", "property": "relaxed structure and formation energy", "method": {"name": "r²SCAN", "program": "dft", "known_error": "On compounds of Pa to Cm in our tests, with or without rVV10, it missed over 50 measured formation enthalpies by 0.07 to 0.08 eV per atom and 147 volumes by 2.2% on average."}, "notes": ["DFT took every step of the relaxation. No distortion of lower symmetry was looked for, except any that an order of spins or orbitals brings, so the crystal may be unstable against one.", "The values with spin–orbit coupling rest on a further run, with no atom moved and the spins started along c. All the others leave it out. With Pa to Cm we haven't tested the coupling's effect on the formation energy against measurement, and it can differ much between functionals and between programs.", "The hull is built from a list of measured and predicted phases of these elements, in the same method. Most of those were relaxed by a learned potential and then loosely by DFT, which in a few left the potential's cell as it was.", "In our tests the cohesive energies of 22 transition metals missed by 0.4 eV per atom on average, and a compound carries its elements' errors in proportion.", "In our tests the cohesive energies of Th to Cm missed by up to 1 eV per atom.", "The density takes Am's mass number as 243.", "The formation energy leaves out zero-point energy, which matters with so much hydrogen.", "A label such as H1 counts that element's sites, in the structure's order.", "Nearly all the compounds of Am from which the hull is built are copies of like elements' compounds, so a missing competing phase is likelier than usual.", "A partly filled 5f shell has several states in r²SCAN, and a calculation can end in one that is up to 0.1 eV per atom above the lowest, with another gap and another ranking of the magnetic orders. In our tests against measurement, r²SCAN bound trivalent americium too weakly, by about 0.8 eV for each Am atom, and tetravalent by 0.4. So it can make americium divalent where it really isn't.", "The moments on americium are the spins alone, without the orbital moment. In trivalent americium, the usual kind, the orbital moment cancels the spin, so americium may really have no moment.", "Americium has no stable isotope, so this crystal is radioactive.", "With spin–orbit coupling a gap in r²SCAN is usually too narrow, so it needn't be nearer the real one than the gap without.", "r²SCAN can choose the wrong magnetic order, or give one to a crystal that really has none."], "caution": "Some of these results are doubtful; see the notes after them.", "values": {"formation_energy_eV_per_atom": -0.251, "energy_above_hull_meV_per_atom": 0, "cohesive_energy_eV_per_atom": 3.06, "band_gap_eV": 0.31, "gap_is_direct": true, "least_direct_gap_eV": 0.31, "density_g_per_cm3": 7.73, "volume_Å3_per_atom": 8.56, "magnetic_order": "ferromagnetic", "kind_of_order_is_decided_in_this_method": false, "net_moment_μB_per_formula_unit": 7.0, "formation_energy_with_spin_orbit_eV_per_atom": -0.226, "band_gap_with_spin_orbit_eV": 0.0, "dimensions_of_bonding": 3, "is_polar": false, "nearest_neighbours_Å": {"Re–H": 1.66, "Am–H": 2.54}, "neighbours": {"Am": "18 H (6 at 2.54 and 12 at 2.68 Å)", "Re": "9 H (3 at 1.66 and 6 at 1.70 Å) [ReH₉ tricapped trigonal prism]", "H1": "1 Re at 1.66 Å and 2 Am at 2.54 Å", "H2": "1 Re at 1.70 Å and 2 Am at 2.68 Å"}, "shortest_distances_of_other_pairs_Å": {"Am–Re": 3.62}, "lowest_mixture_of_other_formulas": [{"formula": "H2", "share_of_atoms": 0.545}, {"formula": "Am2ReH6", "space_group": "Fm-3m", "share_of_atoms": 0.409, "formation_energy_eV_per_atom": -0.474, "structure_is_by_analogy": true}, {"formula": "Re", "share_of_atoms": 0.045}], "energy_above_that_mixture_meV_per_atom": -57}, "structure": {"cell": {"a": 4.905, "c": 9.033}, "sites": [["Am", "2a", 0, 0, 0], ["Re", "2c", "1/3", "2/3", 0.25], ["H", "6h", 0.1377, 0.2754, 0.25], ["H", "12k", 0.4758, 0.9516, 0.1171]], "relaxed_in": "r²SCAN", "before_relaxation": {"source": "a guess, made by putting other elements into another crystal's structure, with its cell estimated from like compounds, by learned potentials and a fit to DFT's volumes", "space_group": "P6_3/mmc", "cell": {"a": 4.924, "c": 8.994}, "sites": [["Am", "2a", 0, 0, 0], ["Re", "2c", "1/3", "2/3", 0.25], ["H", "6h", 0.1391, 0.2782, 0.25], ["H", "12k", 0.4754, 0.9508, 0.1176]]}}, "notes_on_the_results": {"notes": ["Through its 18 H, Am shares faces with 2 Am and 6 Re, and edges with 6 Am. Through its 9 H, Re shares faces with 6 Am.", "The formation energy is relative to distorted double hcp Am (antiferromagnetic in r²SCAN, unlike the real metal), hcp Re and H₂ molecules.", "Another structure of this formula, one built by analogy with a form of BaReH₉, in space group Cmcm, lies 4 meV per atom above the crystal, which counts as a tie, and has nearly the same volume.", "The relaxed crystal is itself among the listed phases, one built by analogy with a form of BaReH₉.", "The magnetic order is undecided, since the lowest states are too close to rank with confidence.", "The gap depends on the order: in r²SCAN and on the same k-points, another state, with opposed spins and no net moment, has a gap that is 0.33 eV wider.", "The band gap is direct, at Γ. Both edges of the gap belong to the majority spin. r²SCAN puts the filled 5f levels of americium too high and the empty ones too low, so the real gap may be much wider than r²SCAN's.", "With spin–orbit coupling any gap is at most 0.05 eV."]}, "run_times": {"relaxation_and_ground_state": ["r²SCAN single point, 6 runs (22 atoms, spin-polarised): from 19 s (75 k-points) to 34 s (144 k-points, light settings) on 4 vCPUs (Intel Xeon), summing to 2.5 min.", "r²SCAN single point, 6 runs (spin-polarised): from 11 s to 37 s (both of those: 22 atoms, 256 k-points) on 16 vCPUs, summing to 2.4 min.", "r²SCAN relaxation (22 atoms, 144 k-points, spin-polarised, 4 steps): 21 s on 16 vCPUs (Intel Xeon).", "r²SCAN single point with band energies, 2 runs (22 atoms, 256 k-points, spin-polarised): 15 s (bands at 84 k-points) and 16 s (bands at 3 k-points) on 16 vCPUs (Intel Xeon).", "r²SCAN single point with band energies (22 atoms, 75 k-points, bands at 8 k-points, spin-polarised): 28 s on 4 vCPUs (Intel Xeon).", "r²SCAN+SOC single point with band energies (22 atoms, 75 k-points, bands at 8 k-points): 42 s on 16 vCPUs (Intel Xeon).", "Together these used 75 vCPU-minutes."]}}